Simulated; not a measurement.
{"formula": "Mg6ZnIn3", "space_group": "P2_1/m", "property": "plasma frequency and Fermi velocity", "method": {"name": "r²SCAN", "program": "The DFT code and BoltzTraP2 26.3.1", "known_error": "In our tests on 28 metals, its plasma frequencies missed the measured ones by 13% in the median and were mostly too high, most of all in the magnets Fe and FeSn, at 1.7 and 2.6 times the measured."}, "notes": ["BoltzTraP2 interpolated the bands from 16051 irreducible k-points. The sums over the Fermi surface are at 300 K, without spin–orbit coupling. The plasma frequency is Drude's, unscreened. All electrons are taken to have one mean free path λ, which isn't calculated. Correlations that make electrons heavier are left out."], "values": {"plasma_frequency_eV": 5.95, "rms_fermi_velocity_1e5_m_per_s": 8.8, "resistivity_times_mean_free_path_1e-16_ohm_m2": 13.2, "lowest_plasma_frequency_eV": 5.69, "highest_plasma_frequency_eV": 6.19, "resistivity_times_mean_free_path_along_best_axis_1e-16_ohm_m2": 12.1, "resistivity_times_mean_free_path_along_worst_axis_1e-16_ohm_m2": 14.2}, "structure": {"cell": {"a": 8.321, "b": 5.116, "c": 10.994, "beta": 112.94}, "sites": [["Mg", "2e", 0.0353, 0.25, 0.4291], ["Mg", "2e", 0.2585, 0.25, 0.0237], ["Mg", "2e", 0.3422, 0.25, 0.333], ["Mg", "2e", 0.429, 0.25, 0.6425], ["Mg", "2e", 0.6362, 0.25, 0.2072], ["Mg", "2e", 0.8221, 0.25, 0.8323], ["Zn", "2e", 0.5379, 0.25, 0.9254], ["In", "2e", 0.1265, 0.25, 0.7293], ["In", "2e", 0.7242, 0.25, 0.5239], ["In", "2e", 0.953, 0.25, 0.1267]], "relaxed_in": "r²SCAN", "starting_structure": "a calculated one from the Alexandria database"}, "ground_state": {"method": "r²SCAN", "program": "dft", "energy_above_hull_meV_per_atom": 49, "magnetic_order": "none"}, "notes_on_the_results": {"notes": ["The plasma frequency is 6.19 eV along b, 5.96 at 8° from c and 5.69 at 8° from the normal to the bc plane, with a root mean square of 5.95. On their own k-mesh, these sums have 0.38 states per eV and atom at the Fermi level.", "The resistivity times λ is 12.1 × 10⁻¹⁶ Ω m² along b, 13.4 at 3° from [10−1] and 14.2 at 20° from [101], with a harmonic mean of 13.2."]}, "run_times": {"this_property": ["r²SCAN single point with band energies, 28 runs (20 atoms, 120 k-points): from 12 s (bands at 56 k-points) to 5.8 min (bands at 1,459 k-points) on 16 vCPUs, summing to 52 min.", "BoltzTraP2, band interpolation and Boltzmann transport, 5 runs (20 atoms): from 9 s (9 bands, 56 irreducible k-points) to 52 s (11 bands, 2,665 irreducible k-points) on 4 vCPUs (AMD EPYC), summing to 1.7 min.", "BoltzTraP2, band interpolation and Boltzmann transport, 2 runs (20 atoms, 11 bands): 3.0 min (7,585 irreducible k-points) and 14 min (16,051 irreducible k-points) on 32 vCPUs (AMD EPYC).", "Together these used 23 vCPU-hours."]}}